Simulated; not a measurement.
{"formula": "Bi6O8S", "space_group": "R-3", "property": "electric field gradients and quadrupole couplings", "method": {"name": "r²SCAN", "program": "dft", "known_error": "In our tests on 74 crystals, 83 quadrupole couplings of various elements lay typically 10% from the measured ones, and within 25% four times in five, though small ones can be far off."}, "notes": ["The gradients are for atoms at rest. Vzz is the tensor's principal value of largest size. A coupling is the size of eQVzz/h, for the isotope's tabulated quadrupole moment Q (Stone, IAEA, INDC(NDS)-0833, 2021, and for Bi arXiv:2503.19488). A site's number counts its element's sites in the structure's order. The gradients are calculated with harder PAW data than usual, which can change the gradients at elements other than Bi by about a tenth.", "Spin–orbit coupling is left out, which can move the gradients at and beside Bi. In our tests it moved some heavy elements' by next to nothing, and Bi's in Bi₂Se₃ by over half.", "The remaining notes are on the crystal's structure and ground state.", "With spin–orbit coupling a gap in r²SCAN is usually too narrow, so it needn't be nearer the real one than the gap without."], "caution": "Some of these results are doubtful; see the notes after them.", "structure": {"cell": {"a": 6.886, "c": 20.486}, "sites": [["Bi", "18f", 0.0004, 0.3203, 0.428], ["O", "6c", 0, 0, 0.404], ["O", "18f", 0.0528, 0.6417, 0.8002], ["S", "3a", 0, 0, 0]], "relaxed_in": "r²SCAN", "starting_structure": "a calculated one from the Alexandria database"}, "values": {"sites": {"Bi": {"Vzz_1e21_V_per_m2": -60.8, "asymmetry": 0.31, "Vzz_axis": "at 20° to its shortest bond (to O)", "isotope": "209Bi", "quadrupole_coupling_size_MHz": 620, "highest_NQR_line_MHz": 103}, "O1": {"Vzz_1e21_V_per_m2": -4.0, "asymmetry": 0.0, "isotope": "17O", "quadrupole_coupling_size_MHz": 2.48, "highest_NQR_line_MHz": 0.743}, "O2": {"Vzz_1e21_V_per_m2": -6.58, "asymmetry": 0.86, "isotope": "17O", "quadrupole_coupling_size_MHz": 4.07, "highest_NQR_line_MHz": 1.1}, "S": {"Vzz_1e21_V_per_m2": -1.53, "asymmetry": 0.0, "isotope": "33S", "quadrupole_coupling_size_MHz": 2.57, "highest_NQR_line_MHz": 1.29}}}, "ground_state": {"method": "r²SCAN", "program": "dft", "energy_above_hull_meV_per_atom": 26, "magnetic_order": "none"}, "notes_on_the_results": {"notes": ["By Löwdin's projections, Bi's p orbital along the axis of Vzz holds 0.71 electrons, and the two across it 0.55 each on average. These counts move charge from anions to cations, so they compare only between sites with like neighbours, and to about 0.03 electron. So small an imbalance says little about the gradient.", "Where the asymmetry is near 1, Vzz's sign and axis say little.", "The remaining notes are on the crystal's structure and ground state.", "The crystal's relaxation moved far from the starting structure.", "Without spin–orbit coupling, a wide gap in r²SCAN of an oxide of Bi is typically within about 10% of the measured edge of absorption."]}, "run_times": {"this_property": ["r²SCAN single point with electric field gradients (15 atoms, 196 k-points, 800 eV cutoff): 7 s on 16 vCPUs (AMD EPYC).", "r²SCAN single point (15 atoms, 196 k-points): 5 s on 16 vCPUs (AMD EPYC).", "Together these used 3.2 vCPU-minutes."]}}